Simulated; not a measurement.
{"formula": "Zr2N2Se", "space_group": "P-3m1", "property": "effective masses", "method": {"name": "r²SCAN without spin–orbit coupling or phonons, as the bare bands' conductivity masses, averaged over each edge's carriers at 300 K", "program": "The DFT code and BoltzTraP2 26.3.1"}, "notes": ["A carrier's mass is the harmonic mean over directions.", "The distance to the next band is the least at one k-point, among the states within 0.1 eV of the edge."], "caution": "Some of these results are doubtful; see the notes after them.", "values": {"electron_mass_mₑ": 0.43, "electron_masses_by_direction_mₑ": {"in the ab plane": 0.35, "along c": 0.76}, "electron_density_of_states_mass_mₑ": 0.71, "effective_density_of_conduction_states_at_300_K_per_cm3": 1.5e+19, "conduction_bottom_at": "K", "distance_to_the_next_conduction_band_eV": 1.72, "hole_mass_mₑ": 0.54, "hole_masses_by_direction_mₑ": {"in the ab plane": 0.69, "along c": 0.37}, "hole_density_of_states_mass_mₑ": 0.53, "effective_density_of_valence_states_at_300_K_per_cm3": 9.7e+18, "valence_top_at": "Γ", "distance_to_the_next_valence_band_eV": 0.25}, "structure": {"cell": {"a": 3.649, "c": 6.657}, "sites": [["Zr", "2d", "1/3", "2/3", 0.3045], ["N", "2d", "1/3", "2/3", 0.6306], ["Se", "1a", 0, 0, 0]], "relaxed_in": "r²SCAN", "starting_structure": "a calculated one from the Materials Project"}, "ground_state": {"method": "r²SCAN", "program": "dft", "energy_above_hull_meV_per_atom": 13, "magnetic_order": "none"}, "notes_on_the_results": {"notes": ["With spin–orbit coupling the valence top is at A, so the holes' masses may differ from these.", "The gap of these bands, 0.66 eV, is well under HSE06's with spin–orbit coupling, 1.11, so their edges may be other states than the real ones, or have other shapes.", "The remaining notes are on the crystal's structure and ground state.", "The crystal lies 13 meV per atom above another structure of this formula, one from the Materials Project in space group P6_3/mmc.", "At its size, the gap in r²SCAN is typically 20 to 40% too narrow, by our tests, and can be under half the real one."], "on_the_method": {"known_error": "These bands' gap is far from HSE06's, which our tests don't cover, and a light band's mass can then be off by a factor of two or more."}}, "run_times": {"this_property": ["r²SCAN single point with band energies, 5 runs (5 atoms, 375 k-points): from 7 s (bands at 94 k-points) to 11 s (bands at 245 k-points) on 4 vCPUs (AMD EPYC), summing to 42 s.", "BoltzTraP2, band interpolation and Boltzmann transport (5 atoms, 4 bands, 482 irreducible k-points): 12 s on 4 vCPUs (Intel Xeon).", "Together these used 3.6 vCPU-minutes."]}}